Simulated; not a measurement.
{"molecule": "CHClBr", "what": "The cross section and rate for the ionisation of bromochloromethyl radical by electrons, with its polarisability, in the gas", "formula": "CHBrCl", "about": "Each species is calculated as one molecule in vacuum, in its lowest form found. Molecules are chosen to fill series, and some have never been made.", "series": ["The ions of CClBrX, in the gas", "The ions of CHBrX, in the gas", "The ions of CHClX, in the gas", "The ions of CHₙClBr, in the gas", "The ions of CHClₙBr, in the gas", "The ions of CHClBrₙ, in the gas"], "method": {"structure": "The lowest form found of the neutral, a doublet, from starts that the learned potential OrbMol-v2 proposed. It was relaxed in ωB97X-D3(BJ), in PySCF.", "cross_section": "The binary-encounter-Bethe (BEB) model of Kim and Rudd (Phys. Rev. A 50, 3954), a formula with no fitted constant, on the binding and kinetic energies of Hartree–Fock orbitals from PySCF 2.15.1. Those are in def2-TZVP. The level with the largest share (92%) of the orbital that ωB97X-D3(BJ)'s ion lacks is moved to ωB97M-V's vertical ionisation energy, as is any that lies above that, and the others keep Hartree–Fock's energies, which are often too deep. The rates depend strongly on those levels, so they're rougher than the peak. It's the total over all the ions that a collision gives, but leaves out excitation followed by autoionisation. Orbitals of like energies are listed together. Atoms beyond Ne have that basis uncontracted, and SBKJC core potentials, after Huo and Kim (Chem. Phys. Lett. 319, 576). Ionisation from those cores is left out.", "on_G₀W₀'s_levels": "The same sum, on ωB97X-D3(BJ)'s orbitals in that basis, with their binding energies from PySCF's G₀W₀ (density-fitted, by analytic continuation), and with no level moved. Each estimates a band of the photoelectron spectrum, without spin–orbit coupling, though beyond about 20 eV a real band often breaks up into satellites. Levels that DFT puts deeper than 40 eV only keep DFT's energies, and are marked so. A level's make-up is Löwdin's, in the free atoms' orbitals. Each spin has levels of its own, which only roughly stand for the ion's multiplets.", "dipole_and_polarisability": "ωB97M-V without its VV10 term, in PySCF, with all electrons in x2c-TZVPPall and diffuse functions. The polarisability is the electronic part alone, from the dipole in small static fields."}, "checks_against_measurements": ["On 13 measured peak cross sections of main-group molecules (etchants, CO2 and halides of Si, Ga, Ge and Sn), BEB on Hartree–Fock's levels is off by a mean of 1.54 Å² (20.6%), and it misses the limits that were set beforehand (20% in values, 50% in their differences, and 85% of those with the right sign). Its mean signed error is -9.8%, and its largest is 3.71 Å². Its differences between related molecules are 38% off, and 10 of the 11 that are clearly not zero have the right sign. On those 13, BEB on G₀W₀'s levels is off by 22.7%, and misses the limits too. On 7 more (alcohols, oxides of nitrogen and C2H2), which are too few to judge, the two are off by 12.5% and 20.6%, or 16.1% and 19.5% with a rough value for SiMe4.", "The rates, and the cross sections away from the peak, aren't checked.", "On 240 measured photoelectron bands up to 20 eV, of 50 small closed-shell molecules with no metal (matched in order), G₀W₀ is off by a mean of 0.24 eV (1.6%) and at most 1.0 eV, which passes the limit of 3% that was set beforehand. On 58 measured first bands of closed shells, many with heavy atoms, G₀W₀ is off by a mean of 0.15 eV (1.3%) and at most 0.5 eV, which passes the limit of 3% that was set beforehand. Radicals' aren't checked.", "On 16 measured polarisabilities (of hydrides, halides, three metallocenes and OsO4), ωB97M-V is off by a mean of 0.31 Å³ (3.6%), which passes the limit of 6% that was set beforehand, as do its trends. It had no case like this one, so this counts as unchecked."], "vertical_ionisation_energy_eV": {"ωB97M-V": 8.4, "PBE0-D3(BJ)": 8.51, "r²SCAN-D4": 8.47, "B2GP-PLYP-D3(BJ)": 8.39, "CCSD(T)": 8.4}, "Hartree–Fock_orbitals_[binding_eV,kinetic_eV,electrons]": [[9.7, 31.4, 1, "moved to the ionisation energy"], [11.7, 19.8, 3], [12.6, 24.2, 2], [12.8, 23.8, 1], [13.7, 21.3, 1], [15.8, 24.7, 2], [16.1, 26.3, 1], [17.2, 25.4, 1], [17.7, 26.3, 1], [22.1, 30.0, 1], [23.7, 30.7, 1], [29.2, 15.6, 2], [31.9, 18.4, 1], [32.6, 21.2, 1], [308.6, 436.1, 2]], "BEB_cross_section_Å²": {"10 eV": 0.165, "12 eV": 0.422, "15 eV": 1.56, "20 eV": 3.69, "30 eV": 6.57, "50 eV": 8.81, "70 eV": 9.16, "100 eV": 8.75, "200 eV": 6.72, "500 eV": 3.84, "1000 eV": 2.3}, "its_peak": {"eV": 68, "Å²": 9.16}, "BEB_rate_coefficient_for_Maxwellian_electrons_m³_per_s": {"kT = 2 eV": {"value": 2.9e-16, "with_the_methods'_highest_and_lowest_ionisation_energies": [2.8e-16, 2.9e-16]}, "kT = 3 eV": {"value": 2.2e-15, "with_the_methods'_highest_and_lowest_ionisation_energies": [2.1e-15, 2.2e-15]}, "kT = 5 eV": {"value": 1.3e-14, "with_the_methods'_highest_and_lowest_ionisation_energies": [1.3e-14, 1.3e-14]}, "kT = 10 eV": {"value": 6.7e-14, "with_the_methods'_highest_and_lowest_ionisation_energies": [6.7e-14, 6.7e-14]}}, "on_G₀W₀'s_levels": {"G₀W₀_levels_[binding_eV,kinetic_eV,electrons,make-up]": [[8.6, 33.4, 1, "50% C 2p, 26% Br 4p"], [11.3, 20.4, 3, "82% Br 4p"], [11.9, 22.7, 1, "49% Br 4p, 45% Cl 3p"], [12.1, 24.5, 2, "70% Cl 3p, 22% Br 4p"], [13.2, 21.3, 1, "61% Cl 3p, 21% C 2p"], [14.3, 23.5, 1, "45% Cl 3p, 40% C 2p"], [15.2, 25.8, 2, "34% Br 4p, 29% Cl 3p"], [16.3, 26.0, 2, "38% C 2p, 31% Cl 3p"], [20.2, 31.1, 1, "29% C 2s"], [21.0, 31.7, 1, "29% C 2s"], [25.3, 15.6, 2, "59% Br 4s, 20% Cl 3s"], [27.7, 20.0, 2, "48% Cl 3s, 24% C 2s"], [282.5, 435.7, 2, "100% C 1s", "DFT's"]], "BEB_cross_section_Å²": {"10 eV": 0.127, "12 eV": 0.449, "15 eV": 1.77, "20 eV": 4.16, "30 eV": 7.31, "50 eV": 9.68, "70 eV": 9.98, "100 eV": 9.48, "200 eV": 7.23, "500 eV": 4.11, "1000 eV": 2.45}, "its_peak": {"eV": 66, "Å²": 9.99}, "BEB_rate_coefficient_for_Maxwellian_electrons_m³_per_s": {"kT = 2 eV": 3.1e-16, "kT = 3 eV": 2.4e-15, "kT = 5 eV": 1.5e-14, "kT = 10 eV": 7.5e-14}, "agreement": "Its first level, at 8.63 eV, is 3% above ωB97M-V's vertical ionisation energy without its spin–orbit shift. Its peak is 9% above that on Hartree–Fock's levels, and its rate at kT = 3 eV is 10% above theirs."}, "in_ωB97M-V": {"dipole_moment_D": 0.8, "mean_polarisability_Å³": 7.4}, "atoms_in_ωB97X-D3(BJ)_Å": "C 0.000 0.000 0.000; H -0.874 -0.183 0.608; Cl -0.196 0.058 -1.676; Br 1.649 -0.444 0.706", "run_times": ["ωB97X-D3(BJ) relaxations of a neutral species, with its vibrations, and its single points in four functionals and with spin–orbit coupling, and its ions at that structure, its Hartree–Fock orbitals and its dipole in small fields, in PySCF (4 atoms): 232 s on 4 vCPUs (AMD EPYC).", "ωB97X-D3(BJ) single points of a neutral and its cation, with the neutral's Hartree–Fock orbitals and G0W0 levels, in PySCF (4 atoms): 43 s on 4 vCPUs (AMD EPYC)."]}